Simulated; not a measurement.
{"formula": "NbCu3", "space_group": "Pmmn", "property": "orbital make-up of the electronic states", "method": {"name": "r²SCAN, with Löwdin's projections of the states", "program": "our DFT code", "known_error": "In our tests on 61 crystals, our DFT code and VASP agreed within 0.05 eV on a centre and 1 point on a share nine times in ten, but another choice of orbitals often changes a share by 10 to 60% of itself, and typically moves a centre by 0.1 eV, or by 0.3 for an early metal's d and 0.7 for a metal's p."}, "notes": ["Our DFT code projects the states on free atoms' orbitals, made orthogonal by Löwdin's method, and our own script averages over energy, so counts and shares are approximate.", "A shell's centre is the mean energy of the middle 80% of its filled states, over all its element's atoms, and its marks are the means around their 10% and 90% points. Its count includes its share of the bonds, so a formally empty shell has one too.", "Energies are from the Fermi level, and states are counted down to −12 eV, or −17 for Nb 4d. A shell may have gaps between its marks, so its centre is a mean and needn't be a level. Weight in a distant band can pull a mark far out, and the centre too.", "Densities of states are of both spins, and are converged to about 5%, except beside narrow peaks and in dips. Those at the Fermi level are averaged over about 0.1 eV, so beside a steep edge they take in its tail.", "The rest of the states lies in shells that aren't named, such as most elements' outer s, or in no orbital, as between the atoms. Most metals' empty p shells aren't projected on, so their neighbours' counts and shares take in part of that weight."], "structure": {"origin_choice": 2, "cell": {"a": 4.272, "b": 5.684, "c": 4.321}, "sites": [["Nb", "2a", 0.25, 0.25, 0.1852], ["Cu", "2b", 0.25, 0.75, 0.1991], ["Cu", "4e", 0.25, 0.5026, 0.6828]], "relaxed_in": "r²SCAN", "starting_structure": "a calculated one from the Alexandria database"}, "values": {"filled_shells": {"Nb 4d": {"electrons_per_atom": 4.7, "centre_eV": -2.68, "lower_mark_eV": -5.4, "upper_mark_eV": -0.5}, "Cu 3d": {"electrons_per_atom": 9.6, "centre_eV": -3.51, "lower_mark_eV": -4.8, "upper_mark_eV": -2.3}}, "states_at_the_fermi_level_per_eV_per_atom": 0.29, "mean_states_per_eV_per_atom_in_ranges_from_the_fermi_level": {"−1.5 to 0 eV": 0.6, "−0.3 to 0 eV": 0.34, "0 to 0.3 eV": 0.27, "0 to 1.5 eV": 0.68}, "shares_at_the_fermi_level_percent": {"Nb 4d": 61, "Cu 3d": 23, "the rest": 16}, "states_at_the_fermi_level_per_eV_per_atom_of_its_element": {"Nb 4d": 0.71, "Cu 3d": 0.088}}, "ground_state": {"method": "r²SCAN", "program": "our DFT code", "energy_above_hull_meV_per_atom": 94, "magnetic_order": "none"}, "notes_on_the_results": {"notes": ["Within 1.5 eV of the Fermi level the density of states, per eV and atom and averaged over about 0.1 eV, is highest (1.18) at +1.15 eV. Within 1.5 eV of the Fermi level it is lowest (0.27) at +0.15 eV."]}, "run_times": {"this_property": ["Our DFT code, r²SCAN single point with density of states (8 atoms, 384 k-points, 2,700-point k-mesh for the density of states): 17 s on 16 vCPUs (AMD EPYC)."]}}